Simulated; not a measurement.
{"formula": "NiGe", "space_group": "Pnma", "property": "dilute substitutional solute", "of": {"solute": "Ti"}, "method": {"name": "r²SCAN supercell, relaxed in a fixed cell and corrected for its strain", "program": "dft", "known_error": "In pure non-magnetic metals, plain r²SCAN missed 22 measured heats of solution by 0.13 eV on average and up to 0.5, 32 changes of volume by 0.6 Å³ and up to 3.8, with transition metals' the worst, and 18 bindings with a vacancy by 0.07 eV and up to 0.2, and all three heats at saturation were 0.3 to 0.7 eV too high; no compound was checked."}, "notes": ["One atom of Ti took the place of one of Ge or Ni in a supercell of 64 atoms that repeats every 10.5 Å, and the atoms were relaxed in the fixed cell. Each of two unlike sites was calculated.", "No site between the atoms was calculated. Each relaxation kept its starting symmetry, so a lower form with less would have been missed. Zero-point motion and the entropy of vibrations are left out."], "structure": {"cell": {"a": 5.317, "b": 3.443, "c": 5.807}, "sites": [["Ni", "4c", 0.0049, 0.25, 0.1924], ["Ge", "4c", 0.1906, 0.25, 0.5857]], "relaxed_in": "r²SCAN", "starting_structure": "a measured one from the Crystallography Open Database"}, "values": {"replaces": "Ge", "heat_of_solution_from_its_element_eV": -0.03, "chemical_potential_of_the_replaced_atom_for_that_heat_from_its_element_eV": -0.23, "heat_of_solution_at_saturation_eV": 1.69, "change_of_volume_Å3_per_solute_atom": 0.7}, "ground_state": {"method": "r²SCAN", "program": "dft", "energy_above_hull_meV_per_atom": 0, "magnetic_order": "none"}, "notes_on_the_results": {"notes": ["Its heat of solution on Ge is −0.03 eV, counted from ω-Ti (space group P6/mmm, lower in r²SCAN than its usual form). That is for the growth of the host that favours the solute most, with a chemical potential, counted from the element at 0 K, of −0.23 eV for Ge, in equilibrium with solid Ni₃Ge₂ (structure by analogy). It would be 0.07 eV on Ni, in the growth that favours each. At saturation the heat on Ge is 1.69 eV, with chemical potentials, counted from the elements at 0 K, of −1.72 eV for Ti and −0.23 eV for Ge, in equilibrium with solid Ni₃Ge₂ (structure by analogy) and solid TiNiGe (structure by analogy). The higher that is, the less dissolves.", "Relaxing moves the nearest atoms: 6 Ni by between 0.12 Å inwards and 0.17 Å outwards. By the cell's stress and the host's bulk modulus, each atom of Ti would swell the crystal by 0.7 Å³, or 5% of a mean atom's volume. The Ti has next to no moment."]}, "run_times": {"this_property": ["Choice of a supercell: 3 s on 16 vCPUs (Intel Xeon).", "r²SCAN single point, 7 runs: from 8 s (8 atoms, 1,536 k-points) to 4.9 min (64 atoms, 192 k-points) on 16 vCPUs (AMD EPYC), summing to 14 min.", "r²SCAN relaxation in a fixed cell, 4 runs (64 atoms, 3×3×3 k-mesh): from 71 s (4 steps) to 1.9 min (6 steps) on 16 vCPUs (AMD EPYC), summing to 5.9 min.", "Together these used 5.3 vCPU-hours.", "Its runs, timed or not, include those on the perfect crystal, but not any shared ones behind its elements' energies and its competing phases."]}}